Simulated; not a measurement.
{"formula": "Al(TeO3)F", "space_group": "P2_1/c", "property": "refractive index and optical absorption", "method": {"name": "r²SCAN by independent particles, moved to HSE06's gap, without excitons, local fields, phonons or spin–orbit coupling", "program": "dft", "known_error": "In our tests on 54 crystals with direct gaps over 1.2 eV, it missed the refractive index measured below the gap by 3% on average, while Abbe numbers were about a quarter too high, and absorption near the edge was often only half the measured."}, "notes": ["Local fields, which are strong in a molecule or a molecular ion, would lower the index most along its bonds, and can halve the birefringence. If p, d or f levels of Te form a band edge, spin–orbit coupling mixes them, which can brighten a weak or forbidden transition, though not one that parity forbids, and can shrink the spread between polarisations.", "Coordinates of k are in the reciprocal axes of the conventional cell.", "The remaining notes are on the crystal's structure and ground state.", "The gap in r²SCAN is typically 20 to 30% too narrow, by our tests.", "With spin–orbit coupling a gap in r²SCAN is usually too narrow, so it needn't be nearer the real one than the gap without."], "caution": "Some of these results are doubtful; see the notes after them.", "structure": {"cell": {"a": 5.051, "b": 4.874, "c": 12.365, "beta": 106.39}, "sites": [["Al", "4e", 0.1043, 0.2466, 0.0669], ["Te", "4e", 0.3225, 0.1925, 0.8316], ["O", "4e", 0.0752, 0.0758, 0.696], ["O", "4e", 0.1102, 0.0627, 0.9296], ["O", "4e", 0.4507, 0.1245, 0.1504], ["F", "4e", 0.226, 0.5596, 0.0105]], "relaxed_in": "r²SCAN", "starting_structure": "a guess, made by putting other elements into another crystal's structure, and relaxing or resizing it with learned potentials"}, "values": {"refractive_index_at_long_wavelengths": 1.89, "electronic_permittivity": 3.55, "refractive_index_at_589_nm": 1.92, "refractive_index_at_589_nm_by_polarisation": {"along b": 1.86, "at 47° from a": 1.92, "at 31° from c": 1.98}, "birefringence_at_long_wavelengths": 0.113, "birefringence_at_589_nm": 0.124, "abbe_number": 35, "onset_of_direct_absorption_at_1_per_μm_eV": 5.5, "onset_above_band_gap_eV": 0.01, "onset_of_direct_absorption_at_10_per_μm_eV": 5.72, "direct_absorption_at_589_nm_per_μm": 0, "efficiency_of_an_ideal_solar_cell_0.5_μm_thick_by_direct_absorption_percent": 0.0}, "ground_state": {"method": "r²SCAN", "program": "dft", "energy_above_hull_meV_per_atom": 0, "magnetic_order": "none"}, "notes_on_the_results": {"notes": ["Every transition is moved up by 0.87 eV, which makes the least direct gap 5.49 eV, as in HSE06. That is also its band gap, to within 0.02 eV.", "The transition across r²SCAN's least direct gap, at a point near k = (0, 0.42, 0), is weak: its Kane energy 2|p|²/m is 0.81 eV, as a mean over polarisations. The first transition at that point whose mean Kane energy is 1 eV or more lies 0.33 eV higher.", "Some polarisation reaches 1 per μm at 5.49 eV, and at 5.61 eV all of them do, a spread of 0.12 eV. The first polarisation lies along b and the last at 29° from c, 90° apart.", "Up to 12 eV, the mean ε₂, smoothed, has peaks of 4.5 at 7.1 eV and 4.1 at 7.9 eV.", "Spin–orbit coupling, which is left out, narrows the least direct gap by 0.10 eV, and may move the onsets by as much.", "The onsets share the error of HSE06's gap. In our tests on crystals other than halides to which it gave 4 to 6 eV, HSE06 missed 14 measured band gaps by 0.4 eV on average, nearly always too narrow, and 28 edges of absorption by as much, either way."]}, "run_times": {"this_property": ["HSE06 single point with band energies (24 atoms, 18 k-points, bands at 10 k-points): 28 s on 16 vCPUs (AMD EPYC).", "r²SCAN single point with independent-particle optics, 2 runs (24 atoms, 60 k-points): 25 s (1 k-point for the optics, 43 empty bands) and 8.2 min (66 empty bands) on 4 vCPUs (AMD EPYC).", "Together these used 42 vCPU-minutes."]}}